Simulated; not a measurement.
{"reaction": "[Co(HO₂)(H₂O)₅]²⁺ + e⁻ ⇌ [Co(HO₂)(H₂O)₅]⁺", "what": "Reduction of Co(III) with 1 × peroxide, at a net charge of +2, to Co(II), with no proton", "ligand": {"name": "peroxide", "as_a_neutral_molecule": "H₂O₂", "SMILES_without_its_movable_protons,_and_with_its_donors_numbered": "[O-:1][O-:2]"}, "about": "An equilibrium in water at 25 °C and infinite dilution, of the sort that decides what wet etches, cleans and polishes dissolve and keep in solution. A complex here has one central atom, and is given in its lowest form found, with whatever number of bound waters that has. Ions and ligands are crossed to fill series, so many of these species would really precipitate, polymerise or react further, or form too slowly to be seen, and none of that is considered.", "series": ["Reduction of M(III) with 1 × peroxide, at a net charge of +2, to M(II), with no proton", "Reduction of Co(III) with 1 × L, at a net charge of +2, to Co(II), with no proton", "Reduction of Co(III) with n × peroxide, at a net charge of +3 − n, to Co(II), with no proton", "Reduction of Co(III) with 1 × peroxide, at a net charge of q, to Co(II), with no proton"], "method": {"solvent": "There are two models of the water, both inside a continuum. The fuller one gives each solute 12 explicit outer waters, beyond any that are bound to its centre. The other has no outer waters. The continuum has no hydrogen bonds, and hydrates small or highly charged ions too weakly, so without outer waters a reaction that neutralises charge is often too favourable by many powers of ten.", "structures": "The learned potential OrbMol-v2, with a cheap continuum and corrections from DFT, searched the number of bound waters, the donors, the protons' places, the shape and the conformation. The lowest forms were then relaxed in B3LYP-D4 by PySCF, in C-PCM water with SMD's radii, with def2-SVP on H to F, def2-TZVP on heavier atoms (less the main groups' f functions), and diffuse functions on N, chalcogens and halogens. They were ranked by their free energy in ωB97M-V, the main method, less 8 kJ/mol for each bound water, which is our estimate of its gain from outer waters. The lowest was given outer waters, as were any close second and any likely form with one or two more bound waters, which may last only among outer ones. The lowest of those was then taken, by that method and the potential's vibrations, or by DFT's own where those were in doubt. It's used in every method. The model with no outer waters uses the form from which that cluster was begun, which needn't be its own lowest. Except under its clusters, a species is described below as it is with no outer waters.", "outer_waters": "The learned potential searched about 250 arrangements of the outer waters on that form, and B3LYP-D4 relaxed the whole of the likeliest cluster in which the solute keeps its protons and ligands. Its vibrations are from one-sided differences of DFT's forces, less the potential's estimate of their anharmonic error. A solute X has the chemical potential of X(H₂O)₁₂, less that of (H₂O)₁₂ at a twelfth of the liquid's concentration. One minimum so stands for the liquid's many arrangements. Bound waters may come off as it relaxes, which leaves more than 12 outer ones, and those further ones are subtracted at water's own chemical potential. The solute's conformation isn't searched again among the waters, so it may keep an inner hydrogen bond that they would really open. A free ligand, or an ion with only water's ligands, usually has the mean of two or three independent searches. Any CCSD(T) value with outer waters is ωB97M-V's, plus what CCSD(T) changes in the reaction without them, in which each proton is for this counted as H₃O⁺ less H₂O. There is none if a species has another form among the waters.", "free_energies": "All methods share the terms for nuclear motion: a rigid rotor with B3LYP-D4's unscaled harmonic vibrations, from differences of its forces, with Grimme's free-rotor entropy for modes under about 100 cm⁻¹. Small imaginary wavenumbers, which waters' nearly free turns often give, count as real. The terms include the spin's multiplicity and the symmetry number, which for a complex and its clusters is that of its donors on the nearest ideal polyhedron, halved if it's chiral and its ligand isn't. A linear complex has the whole molecule's, if that is larger. Other forms, conformers and orbital degeneracy aren't counted. Solutes are at 1 mol/L, and water is the pure liquid.", "stand_ins": "So it searched again, with a closed-shell element standing in for the centre, for the forms of [Co(HO₂)(H₂O)₅]²⁺. DFT relaxed both results with the real element, and the second was taken if it was clearly lower or a new form.", "energies": "Final energies are single points by PySCF, in the def2-TZVPD basis with density fitting, in SMD's continuum of water at 25 °C, with SMD18's radii for Br and I and at least 2 Å for each metal. Elements past Kr have def2's scalar-relativistic core potentials, and there is no other relativity, no spin–orbit coupling and no counterpoise correction. The second continuum is C-PCM, with 1.2 times the van der Waals radii (1.32 Å for H, and at least 2.4 Å for metals) and no surface tensions. The values in a vacuum are on the same structures. There most ions with two or more negative charges don't bind their last electrons, which only the basis holds in. ωB97M-V was repeated in def2-QZVPPD, as a check of the basis. Psi4 repeated ωB97M-V as a second code, with PCMSolver's IEF-PCM on the same spheres, in the median of five tilings. It began from PySCF's orbitals in a small basis, and took from PySCF SMD's surface tensions and any core potentials' integrals. Open shells are unrestricted. Several fillings of the centre's open shell were tried where its levels lie close.", "water": "With outer waters, a water molecule's chemical potential is the step from (H₂O)₁₂ to (H₂O)₁₃, by the means of about 16 searches of each. Without them, it's that of one molecule in the continuum, at 55.34 mol/L.", "protons": "With outer waters, the proton's chemical potential is calculated, as the step from (H₂O)₁₂ to H⁺(H₂O)₁₂. Without them it isn't calculated: its hydration free energy is −1112.5 kJ/mol, which Tissandier and colleagues derived from measurements (as given by Kelly, Cramer and Truhlar, J. Phys. Chem. B 111, 408).", "electrons": "The electron is at the standard hydrogen electrode, with H₂ gas at 1 bar calculated in the same method.", "properties": "Charges, spins and Wiberg's bond orders are of ωB97M-V's orbitals in SMD, in intrinsic atomic orbitals that are built on the free atoms' Hartree–Fock orbitals. The frontier levels are that calculation's too, where the lowest empty one is often a diffuse state, and the dipole is about the centre of mass.", "tests": "Of 464 species that were searched again with twice the starts, 13 came out over 14 kJ/mol lower with outer waters, which is 2.5 powers of ten in a constant, and 13 as much higher. The largest fall was 25 kJ/mol. Of 925 searches of outer waters on ions that had several, 1 ended over 25 kJ/mol above their middle one, or the lower of two. Such a stray is left out, but wouldn't be noticed in a complex with a ligand, which nearly always has only one. In 189 reactions with no outer waters, ωB97M-V/def2-QZVPPD was 2.9 kJ/mol from the main method on average (4.2% of their free energies' mean size). In 189 reactions with no outer waters, ωB97M-V by Psi4 was 0.9 kJ/mol from the main method on average (1.3% of their free energies' mean size).", "runs": "The runs below include those on rival forms, whose warnings needn't apply to the forms that are used."}, "doubts": ["Some of these results are doubtful; see the notes after them."], "results": [{"model": "with 12 outer waters", "equation": "[Co(HO₂)(H₂O)₅]²⁺ + e⁻ ⇌ [Co(HO₂)(H₂O)₅]⁺", "known_error": "Against 76 potentials that were measured, or follow from measured constants, ωB97M-V's values with 12 outer waters were 0.20 V off on average (34% of their mean size), with a mean error of +0.12. The other methods' average misses were: PBE0-D3(BJ) 0.19, r²SCAN-D4 0.31, CCSD(T) 0.08 (on 12). Between like-charged cases that differ only in the ion or the ligand, the 104 changes were off by 35% of their measured mean size, and 96% of the 83 of 0.2 V or more had the right sign. Within one oxidation state, the 46 changes were off by 14% of their measured mean size, and 100% of the 35 of 0.2 V or more had the right sign. The check of ωB97M-V, whose marks were 0.3 V, 50% and 85%, was passed. For the 13 with this case's charges, the mean error was +0.08, with a standard deviation of 0.17. For the 7 with this ion, the mean error was +0.07, with a standard deviation of 0.13. Too few have this ligand to give an error for those.", "scatter": "Independent searches of one solute's outer waters scatter by about 6 kJ/mol, which here is a standard deviation of about 0.08 in the value.", "standard potential against the hydrogen electrode, in V": {"ωB97M-V": 1.13, "PBE0-D3(BJ)": 1.09, "r²SCAN-D4": 1.11}, "agreement": "The 3 methods agree in sign, and span 0.04, or 4% of ωB97M-V's value. They share the structures and the model of the water, whose errors aren't in that spread."}, {"model": "with no outer waters", "equation": "[Co(HO₂)(H₂O)₅]²⁺ + e⁻ ⇌ [Co(HO₂)(H₂O)₅]⁺", "known_error": "Against 76 potentials that were measured, or follow from measured constants, ωB97M-V's values with no outer waters were 0.47 V off on average (83% of their mean size), with a mean error of +0.43. The other methods' average misses were: PBE0-D3(BJ) 0.36, r²SCAN-D4 0.27, LC-ωPBE-D3(BJ) 0.44, CCSD(T) 0.29 (on 12). Between like-charged cases that differ only in the ion or the ligand, the 104 changes were off by 29% of their measured mean size, and 99% of the 83 of 0.2 V or more had the right sign. Within one oxidation state, the 46 changes were off by 18% of their measured mean size, and 100% of the 35 of 0.2 V or more had the right sign. The check of ωB97M-V, whose marks were 0.3 V, 50% and 85%, was missed. For the 13 with this case's charges, the mean error was +0.54, with a standard deviation of 0.17. For the 7 with this ion, the mean error was +0.54, with a standard deviation of 0.31. Too few have this ligand to give an error for those.", "standard potential against the hydrogen electrode, in V": {"ωB97M-V": 1.18, "PBE0-D3(BJ)": 0.92, "r²SCAN-D4": 0.97, "LC-ωPBE-D3(BJ)": 0.92}, "agreement": "The 4 methods agree in sign, and span 0.26, or 22% of ωB97M-V's value. They share the structures and the model of the water, whose errors aren't in that spread.", "in_another_continuum": {"ωB97M-V in C-PCM": 1.37}, "repeats": {"ωB97M-V": 1.182, "ωB97M-V/def2-QZVPPD": 1.15, "ωB97M-V by Psi4": 1.188}}], "free_energy's_parts_kJ_per_mol, with H₂ as the reductant": {"ωB97M-V energy in a vacuum": 435.8, "ωB97M-V SMD solvation": 583.2, "the protons' cited hydration": -1112.5, "B3LYP-D4 nuclear motion, with spin and symmetry": -20.5, "total with no outer waters": -114.1, "ωB97M-V change to the model with outer waters": 4.7, "total with 12 outer waters": -109.3}, "species": [{"species": "[Co(HO₂)(H₂O)₅]²⁺", "spin": "quintet", "spins_tried": ["singlet", "quintet"], "ωB97M-V_⟨S²⟩": 6.009, "coordination_number": 6, "shape": "octahedral", "opposite_each_other": ["H₂O and H₂O", "H₂O and H₂O", "H₂O and O of HO₂"], "bonds_to_the_centre": [{"donor": "O of HO₂", "B3LYP-D4_lengths_Å": [2.156], "ωB97M-V_bond_orders": [0.17]}, {"donor": "H₂O", "B3LYP-D4_lengths_Å": [2.082, 2.093, 2.096, 2.101, 2.163], "ωB97M-V_bond_orders": [0.18, 0.17, 0.17, 0.17, 0.14]}], "ωB97M-V_charges_e": {"Co": 1.44, "HO₂": 0.0, "H₂O, on average": 0.11}, "ωB97M-V_spin_on_the_centre": 2.8, "the_ligands'_movable_protons_are_on": {"O": 1}, "most_positive_proton": {"on": "O", "ωB97M-V_charge_e": 0.448, "B3LYP-D4_bond_length_Å": 0.973}, "ωB97M-V_levels_eV": {"highest filled": -10.863, "lowest empty": -1.438}, "ωB97M-V_dipole_D": 7.52, "ωB97M-V_SMD_solvation_energy_kJ_per_mol": -933.1, "B3LYP-D4_zero_point_energy_kJ_per_mol": 368.1, "symmetry_number": 4, "searched": {"relaxations by the learned potential": 1056, "constitutions ranked by DFT": 64, "forms that DFT began to relax": 22}, "other_forms": [{"form": "[Co(HO₂)(H₂O)₅]²⁺", "spin": "singlet", "shape": "octahedral", "donors": {"O of HO₂": 1, "H₂O": 5}, "the_ligands'_movable_protons_are_on": {"O": 1}, "free_energy_above_it_with_no_outer_waters_kJ_per_mol": {"ωB97M-V": 76.1, "PBE0-D3(BJ)": 97.9, "r²SCAN-D4": 12.5, "LC-ωPBE-D3(BJ)": 83.2}}], "B3LYP-D4_harmonic_wavenumbers_cm⁻¹": "22 59 84 92 95 126 131 133 140 145 158 163 174 196 217 270 311 327 337 338 348 352 375 396 405 411 488 541 572 594 601 608 798 1225 1527 1578 1581 1582 1583 1584 3075 3728 3743 3746 3747 3749 3803 3820 3821 3822 3823", "B3LYP-D4_atoms_Å": "Co 0.000 0.000 0.000; O 2.281 1.825 0.653; O 2.024 0.549 0.500; O 0.607 -1.989 -0.089; O -0.241 2.147 0.092; O -2.016 -0.403 -0.407; O 0.316 0.268 -2.060; O -0.399 -0.074 2.053; H 1.397 2.290 0.494; H 0.044 -2.612 -0.579; H 0.820 -2.425 0.753; H -0.507 2.599 -0.727; H -0.826 2.480 0.794; H -2.296 -0.310 -1.333; H -2.363 -1.261 -0.111; H 1.228 0.462 -2.330; H 0.015 -0.450 -2.641; H 0.342 0.116 2.651; H -0.818 -0.880 2.396", "its_clusters_with_outer_waters": [{"hydrogen_bonds_given_to_the_outer_waters": 10, "hydrogen_bonds_taken_from_them": 1, "ωB97M-V_charge_on_them_e": 0.66, "B3LYP-D4_bonds_to_the_centre_Å": {"O of HO₂": [2.216], "H₂O": [2.072, 2.09, 2.11, 2.127, 2.164]}, "ωB97M-V_chemical_potential_less_that_with_no_outer_waters_kJ_per_mol": -27.4}], "the_first_cluster's_B3LYP-D4_atoms_Å": "Co 0.000 0.000 0.000; O 1.874 2.089 1.043; O 1.844 0.781 0.948; O 0.556 -2.053 0.025; O -0.381 2.128 -0.089; O -1.863 -0.450 -0.835; O 0.945 0.154 -1.880; O -0.629 -0.314 1.949; H 0.985 2.390 0.618; H 0.478 -2.388 -0.898; H -0.122 -2.531 0.562; H -0.460 2.396 -1.043; H -1.193 2.463 0.385; H -2.054 -0.092 -1.743; H -2.213 -1.375 -0.826; H 0.587 0.905 -2.402; H 0.762 -0.675 -2.385; H -0.991 0.401 2.535; H -1.153 -1.140 2.049; O -3.222 -2.790 -0.650; H -4.101 -2.348 -0.734; H -3.195 -3.479 -1.331; O -2.485 0.547 -3.256; H -3.481 0.554 -3.246; H -2.233 -0.030 -3.993; O -1.411 1.769 3.460; H -1.890 2.307 2.788; H -2.061 1.594 4.158; O -3.876 0.542 0.767; H -3.786 0.125 1.639; H -3.102 0.210 0.248; O -0.511 2.347 -2.748; H -0.410 3.107 -3.341; H -1.315 1.854 -3.041; O -2.570 2.888 1.235; H -3.208 2.157 1.039; H -3.027 3.723 1.053; O -1.565 -2.846 1.577; H -1.644 -3.623 2.177; H -2.260 -2.938 0.891; O -5.172 0.411 -3.102; H -5.342 -0.129 -2.292; H -5.620 1.256 -2.942; O 2.401 -3.742 -4.000; H 2.336 -4.707 -3.920; H 2.435 -3.580 -4.957; O 0.419 -2.386 -2.707; H -0.435 -2.594 -3.114; H 1.097 -2.902 -3.211; O -5.410 -1.120 -0.807; H -5.027 -0.493 -0.147; H -6.290 -1.354 -0.476; O -1.684 -4.983 3.320; H -1.498 -5.838 2.899; H -2.551 -5.105 3.740"}, {"species": "[Co(HO₂)(H₂O)₅]⁺", "spin": "quartet", "spins_tried": ["quartet"], "ωB97M-V_⟨S²⟩": 3.756, "coordination_number": 6, "shape": "octahedral", "opposite_each_other": ["H₂O and H₂O", "H₂O and H₂O", "H₂O and O of HO₂"], "bonds_to_the_centre": [{"donor": "O of HO₂", "B3LYP-D4_lengths_Å": [1.951], "ωB97M-V_bond_orders": [0.34]}, {"donor": "H₂O", "B3LYP-D4_lengths_Å": [2.138, 2.156, 2.157, 2.187, 2.191], "ωB97M-V_bond_orders": [0.15, 0.14, 0.14, 0.14, 0.13]}], "ωB97M-V_charges_e": {"Co": 1.4, "HO₂": -0.75, "H₂O, on average": 0.07}, "ωB97M-V_spin_on_the_centre": 2.76, "the_ligands'_movable_protons_are_on": {"O": 1}, "most_positive_proton": {"on": "O", "ωB97M-V_charge_e": 0.433, "B3LYP-D4_bond_length_Å": 0.971}, "ωB97M-V_levels_eV": {"highest filled": -9.13, "lowest empty": 0.48}, "ωB97M-V_dipole_D": 8.76, "ωB97M-V_SMD_solvation_energy_kJ_per_mol": -349.9, "B3LYP-D4_zero_point_energy_kJ_per_mol": 364.1, "symmetry_number": 4, "searched": {"relaxations by the learned potential": 528, "constitutions ranked by DFT": 47, "forms that DFT began to relax": 13}, "other_forms": [{"form": "[Co(HO₂)(H₂O)₄]⁺", "spin": "quartet", "shape": "trigonal bipyramidal", "donors": {"O of HO₂": 1, "H₂O": 4}, "the_ligands'_movable_protons_are_on": {"O": 1}, "free_energy_above_it_with_no_outer_waters_kJ_per_mol": {"ωB97M-V": 11.8, "PBE0-D3(BJ)": 4.7, "r²SCAN-D4": 9.0, "LC-ωPBE-D3(BJ)": 3.0}}], "B3LYP-D4_harmonic_wavenumbers_cm⁻¹": "65 73 78 95 108 115 121 130 134 138 140 158 168 194 226 230 244 274 284 307 314 354 379 396 416 420 432 509 523 536 545 551 763 885 1283 1576 1577 1579 1581 1586 3490 3746 3754 3755 3756 3757 3804 3829 3829 3831 3831", "B3LYP-D4_atoms_Å": "Co 0.000 0.000 0.000; O -1.941 -1.661 1.208; O -1.289 -1.462 -0.089; O -0.881 0.891 -1.798; O -1.260 0.922 1.532; O 1.373 -0.932 -1.379; O 1.196 1.772 0.043; O 1.180 -0.723 1.654; H -2.848 -1.898 0.950; H -1.121 1.827 -1.701; H -1.708 0.444 -2.041; H -1.806 0.119 1.695; H -1.872 1.592 1.190; H 1.502 -0.444 -2.208; H 2.266 -1.087 -1.032; H 1.236 2.307 -0.766; H 1.007 2.397 0.761; H 1.216 -1.691 1.720; H 0.860 -0.423 2.520", "its_clusters_with_outer_waters": [{"hydrogen_bonds_given_to_the_outer_waters": 9, "hydrogen_bonds_taken_from_them": 5, "ωB97M-V_charge_on_them_e": 0.3, "B3LYP-D4_bonds_to_the_centre_Å": {"O of HO₂": [2.007], "H₂O": [2.107, 2.115, 2.19, 2.195, 2.212]}, "ωB97M-V_chemical_potential_less_that_with_no_outer_waters_kJ_per_mol": -29.7}], "the_first_cluster's_B3LYP-D4_atoms_Å": "Co 0.000 0.000 0.000; O -1.818 -2.191 0.705; O -1.121 -1.607 -0.436; O -1.228 1.208 -1.388; O -1.358 0.331 1.685; O 1.394 -0.348 -1.552; O 1.037 1.766 0.497; O 1.340 -1.027 1.403; H -2.430 -2.840 0.261; H -0.728 1.657 -2.112; H -1.855 0.596 -1.851; H -1.888 -0.489 1.641; H -1.970 1.063 1.446; H 1.137 -0.411 -2.502; H 2.013 -1.093 -1.359; H 1.386 2.277 -0.277; H 0.552 2.421 1.058; H 1.014 -1.929 1.654; H 1.460 -0.544 2.234; O -1.258 -2.230 -4.252; H -0.986 -2.880 -3.554; H -1.481 -2.749 -5.039; O 1.511 -4.569 -0.530; H 1.883 -5.455 -0.408; H 1.077 -4.335 0.327; O -0.675 -3.665 -2.033; H 0.112 -4.140 -1.694; H -0.748 -2.866 -1.433; O 0.293 -3.505 1.685; H -0.586 -3.137 1.402; H 0.146 -3.945 2.535; O 0.198 2.200 -3.493; H 0.366 1.316 -3.904; H -0.226 2.746 -4.171; O -0.409 3.618 1.901; H -0.494 3.413 2.844; H -1.273 3.357 1.504; O -2.814 -0.790 -2.342; H -2.295 -1.204 -1.601; H -2.432 -1.208 -3.140; O -3.090 -4.107 -0.721; H -3.810 -3.797 -1.291; H -2.297 -4.139 -1.306; O -2.559 2.546 0.568; H -2.180 2.190 -0.273; H -3.472 2.808 0.380; O 0.691 -0.368 -4.204; H 1.403 -0.604 -4.817; H -0.018 -1.053 -4.326; O 1.970 3.168 -1.638; H 1.413 2.845 -2.385; H 2.875 2.909 -1.866; O 3.075 -2.262 -0.581; H 2.610 -3.130 -0.612; H 2.798 -1.881 0.274"}], "notes_on_the_results": {"doubts": ["[Co(HO₂)(H₂O)₅]²⁺: Its HO₂ has a spin population of 1.0 in ωB97M-V, and so is largely a radical. The centre's oxidation state is only formal.", "[Co(HO₂)(H₂O)₅]²⁺: In a cluster with outer waters: Its HO₂ has a spin population of 1.0 in ωB97M-V, and so is largely a radical. The centre's oxidation state is only formal."]}, "run_times": ["a search by a learned potential (OrbMol-v2, with a cheap continuum), with single points by B3LYP-D4 in C-PCM water in PySCF, 6 runs (3 to 22 atoms): 18 to 381 s each on 8 vCPUs (AMD EPYC, Intel Xeon).", "relaxation of the likeliest forms by B3LYP-D4 in C-PCM water, in PySCF, 7 runs (19 to 22 atoms): 438 to 1,833 s each on 8 vCPUs (AMD EPYC, Intel Xeon).", "a search by a learned potential (OrbMol-v2, with a cheap continuum), with single points and forces by B3LYP-D4 in C-PCM water in PySCF, 6 runs (19 to 22 atoms): 190 to 584 s each on 8 vCPUs (AMD EPYC, Intel Xeon).", "a search by a learned potential (OrbMol-v2, with a cheap continuum and a closed-shell stand-in for the centre), with single points and forces by B3LYP-D4 in C-PCM water in PySCF (19 atoms): 499 s on 8 vCPUs (AMD EPYC).", "relaxation of the likeliest forms by B3LYP-D4 in C-PCM water, in PySCF (3 atoms): 17 s on 4 vCPUs (AMD EPYC).", "vibrations by B3LYP-D4 in C-PCM water, in PySCF, 2 runs (2 to 3 atoms): 5 to 7 s each on 4 vCPUs (AMD EPYC).", "def2-TZVPD single points in PySCF, in four functionals in SMD water, and in ωB97M-V also in C-PCM and a vacuum, 16 runs (2 to 22 atoms): 5 to 1,013 s each on 4 vCPUs (AMD EPYC, Intel Xeon).", "vibrations by B3LYP-D4 in C-PCM water, in PySCF, 4 runs (16 to 19 atoms): 260 to 520 s each on 16 vCPUs (AMD EPYC).", "a search of outer waters by a learned potential (OrbMol-v2, with a cheap continuum), 2 runs (55 atoms): 1,014 to 1,137 s each on 32 vCPUs (AMD EPYC).", "relaxation with outer waters by B3LYP-D4 in C-PCM water, in PySCF, 2 runs (55 atoms): 1,498 to 1,908 s each on 16 vCPUs (AMD EPYC, Intel Xeon).", "vibrations with outer waters by B3LYP-D4 in C-PCM water, in PySCF, 6 runs (55 atoms): 1,883 to 2,635 s each on 32 vCPUs (AMD EPYC, Intel Xeon).", "def2-TZVPD single points in PySCF, in three functionals in SMD water, 2 runs (55 atoms): 1,725 to 2,277 s each on 16 vCPUs (AMD EPYC, Intel Xeon).", "relaxation by B3LYP-D4 in C-PCM water, in PySCF (2 atoms): 17 s on 4 vCPUs (AMD EPYC).", "ωB97M-V/def2-QZVPPD single point in SMD water, in PySCF, 2 runs (19 atoms): 302 to 326 s each on 8 vCPUs (Intel Xeon).", "ωB97M-V/def2-QZVPPD single point in SMD water, in PySCF, 2 runs (2 to 3 atoms): 5 to 8 s each on 4 vCPUs (AMD EPYC)."]}